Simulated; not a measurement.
{"material": "amorphous B₀.₉P₀.₁O₁.₆ on 4H-SiC", "family": "amorphous insulators on GaN and silicon carbide", "design": {"channel": "4H-SiC", "host": "B", "guest": "P", "share": 0.1, "nitrogen": 0}, "what": "one periodic stack of amorphous B₀.₉P₀.₁O₁.₆ and 4H-SiC(0001), with two interfaces", "formula": "B41C120H24O86P5Si120", "method": "Quenched from the melt with the learned potential PET-MAD, and partly relaxed in r²SCAN with the channel's inner planes held. The barriers use this stack's line-up, HSE06 edges for the channel, and dielectric-dependent PBE0 edges for the vibrating glass. The channel is two mirrored halves, whose backs are capped with hydrogen and face each other across a gap.", "check_against_measurements": {"summary": "Barriers for holes were compared with 18 photoemission values from three groups, mostly of simple oxides on GaN. A change of insulator within one group's values was 0.63 eV off, against 1.03 eV for predicting no change, but among the metal oxides alone it was hardly better than predicting no change. Barriers for electrons failed the same check (1.6 eV off, no better than no change), and oxynitrides, the interface's own dipole and the other properties are unchecked.", "properties": {"barrier for holes": {"bar": "missed, with an error in a change of 0.63 eV, where 0.5 was allowed and predicting no change gives 1.03", "least_change_taken_as_resolved": "0.65 eV"}}, "failed": {"barrier for electrons": "an error in a change of 1.63 eV, against a bar of 0.50 and 1.60 for predicting no change"}}, "known_limit": "Against 12 measured cases on GaN and SiC, ten of this method's conduction edges were within about 0.8 eV, as often high as low. MgO's was about 3 eV too low, and that of an oxide of Al and Ti 1.5 eV too high. So a change in the barrier for electrons between insulators was no better than predicting none.", "caveats": ["By our own rule, a cell is partly crystallised if its cations' strongest Bragg peak is over half a perfect crystal's. Glassy ones have 0.15 to 0.4 of it, and some lie between.", "The hybrid's gaps of these glasses can miss those of real films by about 2 eV either way. Silica's is 9.9 eV against a measured 8.9 (Afanas'ev and Stesmans, 2000), and MgO's barriers on GaN are 2.3 eV for holes and 0.1 for electrons, against a measured 1.2 and 2.8 (Supardan and colleagues, 2019)."], "quench_ps": 13.8, "partly_crystallised": false, "strongest_bragg_peak_of_the_cations": 0.203, "barriers_ev": {"electrons": 4.046, "holes": 3.334}, "r2scan_gap_at_one_k_point_ev": 2.681, "largest_force_left_ev_angstrom": 0.139, "structure_from_learned_potential": {"lattice_angstrom": [[9.228, 5.328, 0.0], [-9.228, 5.328, 0.0], [0.0, 0.0, 48.559]], "sites_fractional": [["Si", 0.0017, 0.4982, 0.5644], ["Si", 0.1622, 0.8347, 0.5647], ["Si", 0.0072, 0.0081, 0.5621], ["Si", 0.173, 0.339, 0.5606], ["Si", 0.3333, 0.6708, 0.5638], ["Si", 0.33, 0.1675, 0.563], ["Si", 0.4937, 0.4998, 0.5653], ["Si", 0.6731, 0.8422, 0.5664], ["Si", 0.506, 0.0081, 0.5636], ["Si", 0.6652, 0.3307, 0.5644], ["Si", 0.8417, 0.6748, 0.5663], ["Si", 0.8431, 0.1771, 0.5645], ["C", 0.1652, 0.6691, 0.5519], ["C", 0.3334, 0.0003, 0.552], ["C", 0.17, 0.1715, 0.5488], ["C", 0.337, 0.5077, 0.5498], ["C", 0.5039, 0.8381, 0.5526], ["C", 0.4998, 0.3354, 0.5521], ["C", 0.6682, 0.669, 0.5548], ["C", 0.8371, 0.0059, 0.5521], ["C", 0.673, 0.1708, 0.5506], ["C", 0.8338, 0.5022, 0.5533], ["C", 0.0004, 0.8372, 0.5504], ["C", 0.0049, 0.3374, 0.5498], ["Si", 0.166, 0.6669, 0.5127], ["Si", 0.3329, 0.9996, 0.5127], ["Si", 0.1672, 0.1672, 0.5111], ["Si", 0.3343, 0.5017, 0.5117], ["Si", 0.501, 0.8342, 0.513], ["Si", 0.4999, 0.3338, 0.5128], ["Si", 0.667, 0.6672, 0.5137], ["Si", 0.8335, 0.001, 0.5128], ["Si", 0.6681, 0.1674, 0.5122], ["Si", 0.8333, 0.5006, 0.5133], ["Si", 0.9998, 0.8335, 0.5122], ["Si", 0.0003, 0.3338, 0.5117], ["C", 0.1667, 0.5, 0.4996], ["C", 0.3333, 0.8333, 0.4996], ["C", 0.1667, 1.0, 0.4996], ["C", 0.3333, 0.3333, 0.4996], ["C", 0.5, 0.6667, 0.4996], ["C", 0.5, 0.1667, 0.4996], ["C", 0.6667, 0.5, 0.4996], ["C", 0.8333, 0.8333, 0.4996], ["C", 0.6667, 1.0, 0.4996], ["C", 0.8333, 0.3333, 0.4996], ["C", 0.0, 0.6667, 0.4996], ["C", 0.0, 0.1667, 0.4996], ["Si", 0.1667, 0.5, 0.4606], ["Si", 0.3333, 0.8333, 0.4606], ["Si", 0.1667, 1.0, 0.4606], ["Si", 0.3333, 0.3333, 0.4606], ["Si", 0.5, 0.6667, 0.4606], ["Si", 0.5, 0.1667, 0.4606], ["Si", 0.6667, 0.5, 0.4606], ["Si", 0.8333, 0.8333, 0.4606], ["Si", 0.6667, 1.0, 0.4606], ["Si", 0.8333, 0.3333, 0.4606], ["Si", 0.0, 0.6667, 0.4606], ["Si", 0.0, 0.1667, 0.4606], ["C", 0.1667, 0.6667, 0.4477], ["C", 0.3333, 0.0, 0.4477], ["C", 0.1667, 0.1667, 0.4477], ["C", 0.3333, 0.5, 0.4477], ["C", 0.5, 0.8333, 0.4477], ["C", 0.5, 0.3333, 0.4477], ["C", 0.6667, 0.6667, 0.4477], ["C", 0.8333, 0.0, 0.4477], ["C", 0.6667, 0.1667, 0.4477], ["C", 0.8333, 0.5, 0.4477], ["C", 0.0, 0.8333, 0.4477], ["C", 0.0, 0.3333, 0.4477], ["Si", 0.1667, 0.6667, 0.4088], ["Si", 0.3333, 0.0, 0.4088], ["Si", 0.1667, 0.1667, 0.4088], ["Si", 0.3333, 0.5, 0.4088], ["Si", 0.5, 0.8333, 0.4088], ["Si", 0.5, 0.3333, 0.4088], ["Si", 0.6667, 0.6667, 0.4088], ["Si", 0.8333, 0.0, 0.4088], ["Si", 0.6667, 0.1667, 0.4088], ["Si", 0.8333, 0.5, 0.4088], ["Si", 0.0, 0.8333, 0.4088], ["Si", 0.0, 0.3333, 0.4088], ["C", 1.0, 0.5, 0.3959], ["C", 0.1667, 0.8333, 0.3959], ["C", 0.0, 0.0, 0.3959], ["C", 0.1667, 0.3333, 0.3959], ["C", 0.3333, 0.6667, 0.3959], ["C", 0.3333, 0.1667, 0.3959], ["C", 0.5, 0.5, 0.3959], ["C", 0.6667, 0.8333, 0.3959], ["C", 0.5, 1.0, 0.3959], ["C", 0.6667, 0.3333, 0.3959], ["C", 0.8333, 0.6667, 0.3959], ["C", 0.8333, 0.1667, 0.3959], ["Si", 1.0, 0.5, 0.3569], ["Si", 0.1667, 0.8333, 0.3569], ["Si", 0.0, 0.0, 0.3569], ["Si", 0.1667, 0.3333, 0.3569], ["Si", 0.3333, 0.6667, 0.3569], ["Si", 0.3333, 0.1667, 0.3569], ["Si", 0.5, 0.5, 0.3569], ["Si", 0.6667, 0.8333, 0.3569], ["Si", 0.5, 1.0, 0.3569], ["Si", 0.6667, 0.3333, 0.3569], ["Si", 0.8333, 0.6667, 0.3569], ["Si", 0.8333, 0.1667, 0.3569], ["C", 0.1667, 0.6667, 0.344], ["C", 0.3333, 0.0, 0.344], ["C", 0.1667, 0.1667, 0.344], ["C", 0.3333, 0.5, 0.344], ["C", 0.5, 0.8333, 0.344], ["C", 0.5, 0.3333, 0.344], ["C", 0.6667, 0.6667, 0.344], ["C", 0.8333, 0.0, 0.344], ["C", 0.6667, 0.1667, 0.344], ["C", 0.8333, 0.5, 0.344], ["C", 0.0, 0.8333, 0.344], ["C", 0.0, 0.3333, 0.344], ["H", 0.1667, 0.6667, 0.3219], ["H", 0.3333, 0.0, 0.3219], ["H", 0.1667, 0.1667, 0.3219], ["H", 0.3333, 0.5, 0.3219], ["H", 0.5, 0.8333, 0.3219], ["H", 0.5, 0.3333, 0.3219], ["H", 0.6667, 0.6667, 0.3219], ["H", 0.8333, 0.0, 0.3219], ["H", 0.6667, 0.1667, 0.3219], ["H", 0.8333, 0.5, 0.3219], ["H", 0.0, 0.8333, 0.3219], ["H", 0.0, 0.3333, 0.3219], ["Si", 0.9964, 0.4947, 0.0012], ["Si", 0.1664, 0.825, 0.9981], ["Si", 0.9994, 0.0016, 0.9999], ["Si", 0.1678, 0.3392, 0.0018], ["Si", 0.3327, 0.671, 0.0003], ["Si", 0.3366, 0.1667, 0.9978], ["Si", 0.4913, 0.4998, 0.0001], ["Si", 0.6783, 0.8438, 0.9977], ["Si", 0.506, 0.0072, 0.9992], ["Si", 0.6679, 0.3407, 0.0013], ["Si", 0.8312, 0.6623, 0.9999], ["Si", 0.8286, 0.1686, 0.0034], ["C", 0.1642, 0.6636, 0.0136], ["C", 0.3325, 0.9975, 0.0107], ["C", 0.1698, 0.1684, 0.0115], ["C", 0.3328, 0.5056, 0.0144], ["C", 0.5059, 0.838, 0.0109], ["C", 0.4977, 0.335, 0.0126], ["C", 0.6652, 0.6686, 0.0108], ["C", 0.8358, 0.0034, 0.0141], ["C", 0.6637, 0.172, 0.0146], ["C", 0.8347, 0.5015, 0.0143], ["C", 0.0009, 0.8323, 0.0109], ["C", 0.9992, 0.3318, 0.0141], ["Si", 0.1661, 0.6662, 0.0521], ["Si", 0.333, 0.9994, 0.0509], ["Si", 0.1676, 0.1667, 0.0513], ["Si", 0.3335, 0.5014, 0.0525], ["Si", 0.5017, 0.8343, 0.051], ["Si", 0.4991, 0.3332, 0.0517], ["Si", 0.6661, 0.6673, 0.0511], ["Si", 0.8335, 1.0, 0.0523], ["Si", 0.6654, 0.1675, 0.0527], ["Si", 0.8337, 0.5004, 0.0525], ["Si", 0.0005, 0.8329, 0.0511], ["Si", 0.0002, 0.3333, 0.0526], ["C", 0.1667, 0.5, 0.0647], ["C", 0.3333, 0.8333, 0.0647], ["C", 0.1667, 1.0, 0.0647], ["C", 0.3333, 0.3333, 0.0647], ["C", 0.5, 0.6667, 0.0647], ["C", 0.5, 0.1667, 0.0647], ["C", 0.6667, 0.5, 0.0647], ["C", 0.8333, 0.8333, 0.0647], ["C", 0.6667, 1.0, 0.0647], ["C", 0.8333, 0.3333, 0.0647], ["C", 0.0, 0.6667, 0.0647], ["C", 0.0, 0.1667, 0.0647], ["Si", 0.1667, 0.5, 0.1037], ["Si", 0.3333, 0.8333, 0.1037], ["Si", 0.1667, 1.0, 0.1037], ["Si", 0.3333, 0.3333, 0.1037], ["Si", 0.5, 0.6667, 0.1037], ["Si", 0.5, 0.1667, 0.1037], ["Si", 0.6667, 0.5, 0.1037], ["Si", 0.8333, 0.8333, 0.1037], ["Si", 0.6667, 1.0, 0.1037], ["Si", 0.8333, 0.3333, 0.1037], ["Si", 0.0, 0.6667, 0.1037], ["Si", 0.0, 0.1667, 0.1037], ["C", 0.1667, 0.6667, 0.1167], ["C", 0.3333, 0.0, 0.1167], ["C", 0.1667, 0.1667, 0.1167], ["C", 0.3333, 0.5, 0.1167], ["C", 0.5, 0.8333, 0.1167], ["C", 0.5, 0.3333, 0.1167], ["C", 0.6667, 0.6667, 0.1167], ["C", 0.8333, 0.0, 0.1167], ["C", 0.6667, 0.1667, 0.1167], ["C", 0.8333, 0.5, 0.1167], ["C", 0.0, 0.8333, 0.1167], ["C", 0.0, 0.3333, 0.1167], ["Si", 0.1667, 0.6667, 0.1556], ["Si", 0.3333, 0.0, 0.1556], ["Si", 0.1667, 0.1667, 0.1556], ["Si", 0.3333, 0.5, 0.1556], ["Si", 0.5, 0.8333, 0.1556], ["Si", 0.5, 0.3333, 0.1556], ["Si", 0.6667, 0.6667, 0.1556], ["Si", 0.8333, 0.0, 0.1556], ["Si", 0.6667, 0.1667, 0.1556], ["Si", 0.8333, 0.5, 0.1556], ["Si", 0.0, 0.8333, 0.1556], ["Si", 0.0, 0.3333, 0.1556], ["C", 1.0, 0.5, 0.1684], ["C", 0.1667, 0.8333, 0.1684], ["C", 0.0, 0.0, 0.1684], ["C", 0.1667, 0.3333, 0.1684], ["C", 0.3333, 0.6667, 0.1684], ["C", 0.3333, 0.1667, 0.1684], ["C", 0.5, 0.5, 0.1684], ["C", 0.6667, 0.8333, 0.1684], ["C", 0.5, 1.0, 0.1684], ["C", 0.6667, 0.3333, 0.1684], ["C", 0.8333, 0.6667, 0.1684], ["C", 0.8333, 0.1667, 0.1684], ["Si", 1.0, 0.5, 0.2074], ["Si", 0.1667, 0.8333, 0.2074], ["Si", 0.0, 0.0, 0.2074], ["Si", 0.1667, 0.3333, 0.2074], ["Si", 0.3333, 0.6667, 0.2074], ["Si", 0.3333, 0.1667, 0.2074], ["Si", 0.5, 0.5, 0.2074], ["Si", 0.6667, 0.8333, 0.2074], ["Si", 0.5, 1.0, 0.2074], ["Si", 0.6667, 0.3333, 0.2074], ["Si", 0.8333, 0.6667, 0.2074], ["Si", 0.8333, 0.1667, 0.2074], ["C", 0.1667, 0.6667, 0.2204], ["C", 0.3333, 0.0, 0.2204], ["C", 0.1667, 0.1667, 0.2204], ["C", 0.3333, 0.5, 0.2204], ["C", 0.5, 0.8333, 0.2204], ["C", 0.5, 0.3333, 0.2204], ["C", 0.6667, 0.6667, 0.2204], ["C", 0.8333, 0.0, 0.2204], ["C", 0.6667, 0.1667, 0.2204], ["C", 0.8333, 0.5, 0.2204], ["C", 0.0, 0.8333, 0.2204], ["C", 0.0, 0.3333, 0.2204], ["H", 0.1667, 0.6667, 0.2424], ["H", 0.3333, 0.0, 0.2424], ["H", 0.1667, 0.1667, 0.2424], ["H", 0.3333, 0.5, 0.2424], ["H", 0.5, 0.8333, 0.2424], ["H", 0.5, 0.3333, 0.2424], ["H", 0.6667, 0.6667, 0.2424], ["H", 0.8333, 0.0, 0.2424], ["H", 0.6667, 0.1667, 0.2424], ["H", 0.8333, 0.5, 0.2424], ["H", 0.0, 0.8333, 0.2424], ["H", 0.0, 0.3333, 0.2424], ["O", 0.3783, 0.5643, 0.8701], ["B", 0.0583, 0.1244, 0.6884], ["B", 0.1588, 0.4015, 0.6486], ["O", 0.3225, 0.6646, 0.597], ["B", 0.0076, 0.7946, 0.6127], ["B", 0.3679, 0.2294, 0.9385], ["O", 0.2908, 0.4422, 0.6364], ["O", 0.0113, 0.844, 0.639], ["O", 0.9616, 0.5848, 0.6768], ["B", 0.4903, 0.3067, 0.8944], ["B", 0.0244, 0.4592, 0.942], ["O", 0.2463, 0.62, 0.8317], ["O", 0.7224, 0.8834, 0.9643], ["O", 0.5732, 0.161, 0.6386], ["O", 0.436, 0.3963, 0.8887], ["O", 0.0519, 0.0009, 0.6782], ["O", 0.4554, 0.2542, 0.666], ["O", 0.4515, 0.4806, 0.5986], ["O", 0.5654, 0.0757, 0.8688], ["B", 0.746, 0.497, 0.954], ["B", 0.86, 0.1893, 0.9295], ["O", 0.0277, 0.873, 0.7551], ["B", 0.8308, 0.4236, 0.7806], ["B", 0.1687, 0.0973, 0.609], ["O", 0.2952, 0.3039, 0.9345], ["O", 0.1627, 0.1026, 0.6366], ["O", 0.8722, 0.2112, 0.598], ["O", 0.7443, 0.4957, 0.9255], ["B", 0.0901, 0.9062, 0.8112], ["O", 0.0902, 0.7778, 0.8104], ["B", 0.4571, 0.1386, 0.6548], ["O", 0.2279, 0.7731, 0.6798], ["O", 0.3336, 0.6925, 0.7433], ["O", 0.7785, 0.7017, 0.8944], ["B", 0.2052, 0.6902, 0.9539], ["O", 0.9176, 0.5388, 0.797], ["B", 0.8316, 0.8042, 0.8019], ["O", 0.9662, 0.3337, 0.9271], ["O", 0.5371, 0.0346, 0.9657], ["O", 0.185, 0.3677, 0.9685], ["B", 0.6381, 0.8562, 0.6251], ["O", 0.0376, 0.0279, 0.5953], ["O", 0.8775, 0.4006, 0.7557], ["P", 0.0929, 0.6829, 0.6954], ["B", 0.8538, 0.3787, 0.7285], ["O", 0.8426, 0.8692, 0.7279], ["O", 0.4493, 0.4778, 0.9669], ["B", 0.4604, 0.4961, 0.8689], ["O", 0.5595, 0.5308, 0.8484], ["O", 0.5227, 0.0335, 0.5971], ["O", 0.9368, 0.1358, 0.6853], ["O", 0.314, 0.7953, 0.6351], ["O", 0.7147, 0.1256, 0.6835], ["O", 0.4826, 0.8961, 0.6736], ["O", 0.2425, 0.8703, 0.7432], ["B", 0.607, 0.6536, 0.8327], ["B", 0.3465, 0.8735, 0.6602], ["O", 0.5054, 0.7433, 0.6306], ["O", 0.5871, 0.6666, 0.7214], ["B", 0.6138, 0.2616, 0.8111], ["O", 0.1636, 0.4235, 0.6763], ["O", 0.1654, 0.7865, 0.9647], ["O", 0.6787, 0.2636, 0.8356], ["B", 0.8834, 0.8439, 0.7521], ["O", 0.1347, 0.8318, 0.5982], ["B", 0.3799, 0.7367, 0.6215], ["O", 0.6778, 0.3667, 0.9674], ["O", 0.1193, 0.5856, 0.7155], ["O", 0.693, 0.3273, 0.7882], ["B", 0.3144, 0.4259, 0.6096], ["P", 0.6447, 0.9613, 0.6749], ["O", 0.9647, 0.9096, 0.8108], ["O", 0.8757, 0.7026, 0.5998], ["O", 0.1901, 0.3449, 0.5941], ["B", 0.6097, 0.5963, 0.7003], ["O", 0.3442, 0.005, 0.6595], ["B", 0.6716, 0.1141, 0.9544], ["O", 0.2176, 0.0349, 0.8121], ["B", 0.0519, 0.6588, 0.7952], ["B", 0.8543, 0.1887, 0.6953], ["O", 0.3027, 0.1571, 0.5966], ["B", 0.7656, 0.6054, 0.9096], ["B", 0.2412, 0.5824, 0.7265], ["O", 0.813, 0.63, 0.9665], ["O", 0.9743, 0.466, 0.9682], ["B", 0.1046, 0.8428, 0.7374], ["O", 0.7955, 0.7915, 0.7746], ["O", 0.0274, 0.347, 0.6358], ["O", 0.7115, 0.1493, 0.9278], ["O", 0.6991, 0.8747, 0.5996], ["O", 0.3793, 0.9679, 0.8327], ["O", 0.7107, 0.9573, 0.6459], ["O", 0.0425, 0.772, 0.7127], ["B", 0.3542, 0.0638, 0.8173], ["O", 0.4207, 0.8121, 0.8658], ["O", 0.2564, 0.4673, 0.7213], ["B", 0.818, 0.4926, 0.6864], ["O", 0.4111, 0.8826, 0.7811], ["O", 0.1786, 0.2363, 0.7004], ["O", 0.7081, 0.4369, 0.6684], ["O", 0.5884, 0.3071, 0.8764], ["O", 0.6454, 0.2971, 0.5977], ["O", 0.001, 0.4717, 0.5978], ["B", 0.31, 0.3892, 0.956], ["B", 0.581, 0.1648, 0.6111], ["O", 0.4523, 0.2248, 0.9182], ["O", 0.895, 0.2896, 0.7152], ["P", 0.2938, 0.7858, 0.7632], ["O", 0.4658, 0.1918, 0.8083], ["O", 0.3542, 0.1657, 0.9642], ["O", 0.799, 0.167, 0.9706], ["O", 0.5221, 0.7184, 0.8305], ["O", 0.7402, 0.6974, 0.6891], ["O", 0.315, 0.6779, 0.9667], ["O", 0.9808, 0.9978, 0.9664], ["O", 0.2969, 0.9508, 0.8828], ["P", 0.3786, 0.6722, 0.8475], ["B", 0.7222, 0.7894, 0.7104], ["O", 0.8881, 0.0756, 0.9311], ["B", 0.6123, 0.2171, 0.8605], ["B", 0.5626, 0.3841, 0.6749], ["B", 0.2017, 0.3752, 0.6992], ["O", 0.8003, 0.4514, 0.7136], ["O", 0.1324, 0.5925, 0.9329], ["P", 0.4034, 0.9516, 0.864], ["B", 0.0752, 0.9787, 0.6516], ["B", 0.86, 0.9838, 0.9529], ["O", 0.5197, 0.4584, 0.6913], ["B", 0.9702, 0.3427, 0.6104], ["O", 0.7346, 0.7087, 0.8201], ["O", 0.6867, 0.8941, 0.6973], ["O", 0.1457, 0.6598, 0.775]]}, "structure_after_r2scan": {"lattice_angstrom": [[9.228, 5.328, 0.0], [-9.228, 5.328, 0.0], [0.0, 0.0, 48.559]], "sites_fractional": [["Si", 0.9995, 0.4945, 0.5646], ["Si", 0.1608, 0.8303, 0.5644], ["Si", 0.0047, 0.0038, 0.5626], ["Si", 0.1703, 0.3348, 0.5607], ["Si", 0.331, 0.666, 0.5636], ["Si", 0.3275, 0.1637, 0.5633], ["Si", 0.4912, 0.4956, 0.5654], ["Si", 0.67, 0.8382, 0.5662], ["Si", 0.5026, 0.004, 0.5641], ["Si", 0.6619, 0.3263, 0.5649], ["Si", 0.8392, 0.6699, 0.566], ["Si", 0.8404, 0.1733, 0.5646], ["C", 0.1635, 0.6653, 0.5518], ["C", 0.3317, 0.9976, 0.552], ["C", 0.1674, 0.1677, 0.549], ["C", 0.3349, 0.5037, 0.5497], ["C", 0.5012, 0.8349, 0.5527], ["C", 0.4978, 0.3321, 0.5523], ["C", 0.6661, 0.6658, 0.5549], ["C", 0.8352, 0.0024, 0.5523], ["C", 0.6702, 0.1668, 0.5509], ["C", 0.8313, 0.4978, 0.5534], ["C", 0.9988, 0.8339, 0.5504], ["C", 0.0028, 0.3341, 0.5499], ["Si", 0.1656, 0.6661, 0.5127], ["Si", 0.3327, 0.9991, 0.5127], ["Si", 0.1668, 0.1666, 0.5113], ["Si", 0.3339, 0.5009, 0.5118], ["Si", 0.5005, 0.8338, 0.513], ["Si", 0.4995, 0.3332, 0.5129], ["Si", 0.6665, 0.6664, 0.5138], ["Si", 0.8335, 0.0006, 0.5129], ["Si", 0.6677, 0.1667, 0.5125], ["Si", 0.8328, 0.4995, 0.5134], ["Si", 0.9996, 0.8331, 0.5122], ["Si", 0.0001, 0.3334, 0.5118], ["C", 0.1667, 0.5, 0.4996], ["C", 0.3333, 0.8333, 0.4996], ["C", 0.1667, 1.0, 0.4996], ["C", 0.3333, 0.3333, 0.4996], ["C", 0.5, 0.6667, 0.4996], ["C", 0.5, 0.1667, 0.4996], ["C", 0.6667, 0.5, 0.4996], ["C", 0.8333, 0.8333, 0.4996], ["C", 0.6667, 1.0, 0.4996], ["C", 0.8333, 0.3333, 0.4996], ["C", 0.0, 0.6667, 0.4996], ["C", 0.0, 0.1667, 0.4996], ["Si", 0.1667, 0.5, 0.4606], ["Si", 0.3333, 0.8333, 0.4606], ["Si", 0.1667, 1.0, 0.4606], ["Si", 0.3333, 0.3333, 0.4606], ["Si", 0.5, 0.6667, 0.4606], ["Si", 0.5, 0.1667, 0.4606], ["Si", 0.6667, 0.5, 0.4606], ["Si", 0.8333, 0.8333, 0.4606], ["Si", 0.6667, 1.0, 0.4606], ["Si", 0.8333, 0.3333, 0.4606], ["Si", 0.0, 0.6667, 0.4606], ["Si", 0.0, 0.1667, 0.4606], ["C", 0.1667, 0.6667, 0.4477], ["C", 0.3333, 0.0, 0.4477], ["C", 0.1667, 0.1667, 0.4477], ["C", 0.3333, 0.5, 0.4477], ["C", 0.5, 0.8333, 0.4477], ["C", 0.5, 0.3333, 0.4477], ["C", 0.6667, 0.6667, 0.4477], ["C", 0.8333, 0.0, 0.4477], ["C", 0.6667, 0.1667, 0.4477], ["C", 0.8333, 0.5, 0.4477], ["C", 0.0, 0.8333, 0.4477], ["C", 0.0, 0.3333, 0.4477], ["Si", 0.1667, 0.6667, 0.4088], ["Si", 0.3333, 0.0, 0.4088], ["Si", 0.1667, 0.1667, 0.4088], ["Si", 0.3333, 0.5, 0.4088], ["Si", 0.5, 0.8333, 0.4088], ["Si", 0.5, 0.3333, 0.4088], ["Si", 0.6667, 0.6667, 0.4088], ["Si", 0.8333, 0.0, 0.4088], ["Si", 0.6667, 0.1667, 0.4088], ["Si", 0.8333, 0.5, 0.4088], ["Si", 0.0, 0.8333, 0.4088], ["Si", 0.0, 0.3333, 0.4088], ["C", 1.0, 0.5, 0.3959], ["C", 0.1667, 0.8333, 0.3959], ["C", 0.0, 0.0, 0.3959], ["C", 0.1667, 0.3333, 0.3959], ["C", 0.3333, 0.6667, 0.3959], ["C", 0.3333, 0.1667, 0.3959], ["C", 0.5, 0.5, 0.3959], ["C", 0.6667, 0.8333, 0.3959], ["C", 0.5, 1.0, 0.3959], ["C", 0.6667, 0.3333, 0.3959], ["C", 0.8333, 0.6667, 0.3959], ["C", 0.8333, 0.1667, 0.3959], ["Si", 1.0, 0.5, 0.3569], ["Si", 0.1667, 0.8333, 0.3569], ["Si", 0.0, 0.0, 0.3569], ["Si", 0.1667, 0.3333, 0.3569], ["Si", 0.3333, 0.6667, 0.3569], ["Si", 0.3333, 0.1667, 0.3569], ["Si", 0.5, 0.5, 0.3569], ["Si", 0.6667, 0.8333, 0.3569], ["Si", 0.5, 1.0, 0.3569], ["Si", 0.6667, 0.3333, 0.3569], ["Si", 0.8333, 0.6667, 0.3569], ["Si", 0.8333, 0.1667, 0.3569], ["C", 0.1667, 0.6667, 0.344], ["C", 0.3333, 0.0, 0.344], ["C", 0.1667, 0.1667, 0.344], ["C", 0.3333, 0.5, 0.344], ["C", 0.5, 0.8333, 0.344], ["C", 0.5, 0.3333, 0.344], ["C", 0.6667, 0.6667, 0.344], ["C", 0.8333, 0.0, 0.344], ["C", 0.6667, 0.1667, 0.344], ["C", 0.8333, 0.5, 0.344], ["C", 0.0, 0.8333, 0.344], ["C", 0.0, 0.3333, 0.344], ["H", 0.1667, 0.6667, 0.3219], ["H", 0.3333, 0.0, 0.3219], ["H", 0.1667, 0.1667, 0.3219], ["H", 0.3333, 0.5, 0.3219], ["H", 0.5, 0.8333, 0.3219], ["H", 0.5, 0.3333, 0.3219], ["H", 0.6667, 0.6667, 0.3219], ["H", 0.8333, 0.0, 0.3219], ["H", 0.6667, 0.1667, 0.3219], ["H", 0.8333, 0.5, 0.3219], ["H", 0.0, 0.8333, 0.3219], ["H", 0.0, 0.3333, 0.3219], ["Si", 0.9965, 0.4941, 0.001], ["Si", 0.1668, 0.8253, 0.9981], ["Si", 0.9991, 0.0017, 0.9999], ["Si", 0.1698, 0.3378, 0.0013], ["Si", 0.3325, 0.6703, 0.0003], ["Si", 0.3348, 0.1658, 0.9985], ["Si", 0.4935, 0.5012, 0.0007], ["Si", 0.6779, 0.8429, 0.9978], ["Si", 0.5058, 0.0066, 0.9993], ["Si", 0.6673, 0.3399, 0.0013], ["Si", 0.8309, 0.6617, 0.9997], ["Si", 0.8289, 0.1681, 0.0033], ["C", 0.1641, 0.6633, 0.0136], ["C", 0.3327, 0.9974, 0.0109], ["C", 0.1687, 0.1672, 0.012], ["C", 0.3329, 0.5052, 0.0143], ["C", 0.5055, 0.8373, 0.0109], ["C", 0.4977, 0.3346, 0.0128], ["C", 0.6663, 0.669, 0.0112], ["C", 0.8355, 0.0031, 0.0142], ["C", 0.6641, 0.1719, 0.0146], ["C", 0.8349, 0.5011, 0.0141], ["C", 0.0007, 0.8321, 0.0106], ["C", 0.0007, 0.3315, 0.0137], ["Si", 0.1659, 0.6659, 0.052], ["Si", 0.3331, 0.9992, 0.0509], ["Si", 0.1671, 0.1665, 0.0514], ["Si", 0.3332, 0.5013, 0.0524], ["Si", 0.5016, 0.834, 0.051], ["Si", 0.4991, 0.333, 0.0517], ["Si", 0.6663, 0.6674, 0.0512], ["Si", 0.8334, 0.0, 0.0523], ["Si", 0.6655, 0.1676, 0.0526], ["Si", 0.8338, 0.5003, 0.0523], ["Si", 0.0004, 0.8326, 0.051], ["Si", 0.0006, 0.3331, 0.0523], ["C", 0.1667, 0.5, 0.0647], ["C", 0.3333, 0.8333, 0.0647], ["C", 0.1667, 1.0, 0.0647], ["C", 0.3333, 0.3333, 0.0647], ["C", 0.5, 0.6667, 0.0647], ["C", 0.5, 0.1667, 0.0647], ["C", 0.6667, 0.5, 0.0647], ["C", 0.8333, 0.8333, 0.0647], ["C", 0.6667, 1.0, 0.0647], ["C", 0.8333, 0.3333, 0.0647], ["C", 0.0, 0.6667, 0.0647], ["C", 0.0, 0.1667, 0.0647], ["Si", 0.1667, 0.5, 0.1037], ["Si", 0.3333, 0.8333, 0.1037], ["Si", 0.1667, 1.0, 0.1037], ["Si", 0.3333, 0.3333, 0.1037], ["Si", 0.5, 0.6667, 0.1037], ["Si", 0.5, 0.1667, 0.1037], ["Si", 0.6667, 0.5, 0.1037], ["Si", 0.8333, 0.8333, 0.1037], ["Si", 0.6667, 1.0, 0.1037], ["Si", 0.8333, 0.3333, 0.1037], ["Si", 0.0, 0.6667, 0.1037], ["Si", 0.0, 0.1667, 0.1037], ["C", 0.1667, 0.6667, 0.1167], ["C", 0.3333, 0.0, 0.1167], ["C", 0.1667, 0.1667, 0.1167], ["C", 0.3333, 0.5, 0.1167], ["C", 0.5, 0.8333, 0.1167], ["C", 0.5, 0.3333, 0.1167], ["C", 0.6667, 0.6667, 0.1167], ["C", 0.8333, 0.0, 0.1167], ["C", 0.6667, 0.1667, 0.1167], ["C", 0.8333, 0.5, 0.1167], ["C", 0.0, 0.8333, 0.1167], ["C", 0.0, 0.3333, 0.1167], ["Si", 0.1667, 0.6667, 0.1556], ["Si", 0.3333, 0.0, 0.1556], ["Si", 0.1667, 0.1667, 0.1556], ["Si", 0.3333, 0.5, 0.1556], ["Si", 0.5, 0.8333, 0.1556], ["Si", 0.5, 0.3333, 0.1556], ["Si", 0.6667, 0.6667, 0.1556], ["Si", 0.8333, 0.0, 0.1556], ["Si", 0.6667, 0.1667, 0.1556], ["Si", 0.8333, 0.5, 0.1556], ["Si", 0.0, 0.8333, 0.1556], ["Si", 0.0, 0.3333, 0.1556], ["C", 1.0, 0.5, 0.1684], ["C", 0.1667, 0.8333, 0.1684], ["C", 0.0, 0.0, 0.1684], ["C", 0.1667, 0.3333, 0.1684], ["C", 0.3333, 0.6667, 0.1684], ["C", 0.3333, 0.1667, 0.1684], ["C", 0.5, 0.5, 0.1684], ["C", 0.6667, 0.8333, 0.1684], ["C", 0.5, 1.0, 0.1684], ["C", 0.6667, 0.3333, 0.1684], ["C", 0.8333, 0.6667, 0.1684], ["C", 0.8333, 0.1667, 0.1684], ["Si", 1.0, 0.5, 0.2074], ["Si", 0.1667, 0.8333, 0.2074], ["Si", 0.0, 0.0, 0.2074], ["Si", 0.1667, 0.3333, 0.2074], ["Si", 0.3333, 0.6667, 0.2074], ["Si", 0.3333, 0.1667, 0.2074], ["Si", 0.5, 0.5, 0.2074], ["Si", 0.6667, 0.8333, 0.2074], ["Si", 0.5, 1.0, 0.2074], ["Si", 0.6667, 0.3333, 0.2074], ["Si", 0.8333, 0.6667, 0.2074], ["Si", 0.8333, 0.1667, 0.2074], ["C", 0.1667, 0.6667, 0.2204], ["C", 0.3333, 0.0, 0.2204], ["C", 0.1667, 0.1667, 0.2204], ["C", 0.3333, 0.5, 0.2204], ["C", 0.5, 0.8333, 0.2204], ["C", 0.5, 0.3333, 0.2204], ["C", 0.6667, 0.6667, 0.2204], ["C", 0.8333, 0.0, 0.2204], ["C", 0.6667, 0.1667, 0.2204], ["C", 0.8333, 0.5, 0.2204], ["C", 0.0, 0.8333, 0.2204], ["C", 0.0, 0.3333, 0.2204], ["H", 0.1667, 0.6667, 0.2424], ["H", 0.3333, 0.0, 0.2424], ["H", 0.1667, 0.1667, 0.2424], ["H", 0.3333, 0.5, 0.2424], ["H", 0.5, 0.8333, 0.2424], ["H", 0.5, 0.3333, 0.2424], ["H", 0.6667, 0.6667, 0.2424], ["H", 0.8333, 0.0, 0.2424], ["H", 0.6667, 0.1667, 0.2424], ["H", 0.8333, 0.5, 0.2424], ["H", 0.0, 0.8333, 0.2424], ["H", 0.0, 0.3333, 0.2424], ["O", 0.3505, 0.4915, 0.8667], ["B", 0.051, 0.0886, 0.6895], ["B", 0.1524, 0.3843, 0.6492], ["O", 0.3176, 0.6532, 0.5967], ["B", 0.0065, 0.7799, 0.6124], ["B", 0.3651, 0.2196, 0.9385], ["O", 0.2859, 0.4299, 0.6368], ["O", 0.0098, 0.8226, 0.6391], ["O", 0.9413, 0.5409, 0.681], ["B", 0.4688, 0.2442, 0.8931], ["B", 0.024, 0.4584, 0.9418], ["O", 0.2375, 0.5761, 0.8297], ["O", 0.7225, 0.8811, 0.9644], ["O", 0.5495, 0.1592, 0.6389], ["O", 0.4092, 0.3227, 0.8832], ["O", 0.0574, 0.9722, 0.6792], ["O", 0.4369, 0.1942, 0.6772], ["O", 0.447, 0.4731, 0.5986], ["O", 0.551, 0.0021, 0.8719], ["B", 0.7344, 0.4951, 0.9539], ["B", 0.8592, 0.1884, 0.9292], ["O", 0.0084, 0.8467, 0.7563], ["B", 0.827, 0.3548, 0.7851], ["B", 0.1654, 0.0851, 0.6095], ["O", 0.3239, 0.3199, 0.9332], ["O", 0.161, 0.0818, 0.6374], ["O", 0.8696, 0.2064, 0.5981], ["O", 0.7152, 0.4911, 0.9257], ["B", 0.0754, 0.8567, 0.8129], ["O", 0.0494, 0.7169, 0.8135], ["B", 0.4373, 0.1032, 0.6576], ["O", 0.2064, 0.7457, 0.683], ["O", 0.3172, 0.6567, 0.7464], ["O", 0.6994, 0.6713, 0.8941], ["B", 0.2055, 0.6904, 0.9538], ["O", 0.9064, 0.4703, 0.802], ["B", 0.8236, 0.7783, 0.8037], ["O", 0.9662, 0.3325, 0.9271], ["O", 0.5364, 0.0347, 0.9658], ["O", 0.1944, 0.3601, 0.9678], ["B", 0.6274, 0.845, 0.6247], ["O", 0.0345, 0.0197, 0.5959], ["O", 0.8794, 0.3397, 0.7602], ["P", 0.0746, 0.645, 0.6985], ["B", 0.8545, 0.3258, 0.733], ["O", 0.8184, 0.8432, 0.7296], ["O", 0.4596, 0.4871, 0.9673], ["B", 0.4397, 0.431, 0.8652], ["O", 0.5503, 0.4822, 0.8466], ["O", 0.5143, 0.0263, 0.5978], ["O", 0.9221, 0.0866, 0.686], ["O", 0.2856, 0.7399, 0.6387], ["O", 0.6992, 0.0755, 0.6892], ["O", 0.4639, 0.8631, 0.6758], ["O", 0.2186, 0.8295, 0.7469], ["B", 0.5991, 0.6129, 0.8335], ["B", 0.3247, 0.8329, 0.6618], ["O", 0.4984, 0.7277, 0.6305], ["O", 0.5649, 0.6317, 0.7254], ["B", 0.6107, 0.1875, 0.815], ["O", 0.1536, 0.3908, 0.6772], ["O", 0.1669, 0.7872, 0.9647], ["O", 0.676, 0.1902, 0.8394], ["B", 0.8652, 0.8212, 0.7537], ["O", 0.1347, 0.8228, 0.598], ["B", 0.3664, 0.7086, 0.6224], ["O", 0.6739, 0.365, 0.9674], ["O", 0.1081, 0.5498, 0.7178], ["O", 0.6903, 0.2512, 0.792], ["B", 0.3103, 0.4171, 0.6097], ["P", 0.6255, 0.92, 0.6759], ["O", 0.9606, 0.879, 0.8119], ["O", 0.8744, 0.693, 0.5994], ["O", 0.186, 0.3384, 0.5943], ["B", 0.5918, 0.5447, 0.7087], ["O", 0.327, 0.9642, 0.6572], ["B", 0.6706, 0.1132, 0.9543], ["O", 0.2111, 0.9748, 0.813], ["B", 0.0292, 0.6015, 0.7988], ["B", 0.8435, 0.1383, 0.6983], ["O", 0.2989, 0.1508, 0.5968], ["B", 0.7121, 0.5892, 0.9097], ["B", 0.2306, 0.5487, 0.7286], ["O", 0.8093, 0.6281, 0.9662], ["O", 0.9738, 0.4639, 0.9681], ["B", 0.0824, 0.8049, 0.7403], ["O", 0.7816, 0.7743, 0.7769], ["O", 0.0238, 0.3392, 0.636], ["O", 0.7109, 0.1494, 0.9279], ["O", 0.6907, 0.8681, 0.5995], ["O", 0.3475, 0.898, 0.839], ["O", 0.6924, 0.9451, 0.6459], ["O", 0.0191, 0.7274, 0.7165], ["B", 0.343, 0.996, 0.8207], ["O", 0.3915, 0.738, 0.8696], ["O", 0.2489, 0.4366, 0.7223], ["B", 0.8045, 0.4432, 0.6929], ["O", 0.3838, 0.8391, 0.7851], ["O", 0.1641, 0.2042, 0.7021], ["O", 0.6864, 0.381, 0.677], ["O", 0.569, 0.234, 0.8774], ["O", 0.6376, 0.2897, 0.598], ["O", 0.9981, 0.4665, 0.5981], ["B", 0.3246, 0.3943, 0.9557], ["B", 0.5663, 0.1578, 0.6116], ["O", 0.4319, 0.1832, 0.9189], ["O", 0.8936, 0.2395, 0.7182], ["P", 0.27, 0.7437, 0.7663], ["O", 0.4626, 0.12, 0.8126], ["O", 0.3432, 0.1627, 0.965], ["O", 0.7979, 0.1635, 0.9704], ["O", 0.5128, 0.6766, 0.8326], ["O", 0.7254, 0.6367, 0.6972], ["O", 0.3142, 0.6763, 0.9667], ["O", 0.9807, 0.0015, 0.9665], ["O", 0.2913, 0.8899, 0.8904], ["P", 0.3614, 0.6159, 0.8474], ["B", 0.7014, 0.7434, 0.7128], ["O", 0.8848, 0.0728, 0.9307], ["B", 0.6004, 0.144, 0.8635], ["B", 0.5441, 0.3263, 0.6855], ["B", 0.1898, 0.3431, 0.7004], ["O", 0.8014, 0.4032, 0.7198], ["O", 0.1316, 0.5917, 0.9329], ["P", 0.3856, 0.8841, 0.8694], ["B", 0.0776, 0.9553, 0.652], ["B", 0.8586, 0.9836, 0.953], ["O", 0.5045, 0.4009, 0.7028], ["B", 0.9675, 0.3374, 0.6105], ["O", 0.7304, 0.6796, 0.822], ["O", 0.6642, 0.826, 0.692], ["O", 0.1225, 0.6154, 0.7774]]}, "definitions": "The barrier for holes is the channel's valence edge less the insulator's, and that for electrons is the insulator's conduction edge less the channel's. By our own rule, the glass's valence edge passes over one filled level for every 20 anions, which in oxides usually puts it 0.2 to 0.7 eV under the highest, and with nitrogen can put it further. Its conduction edge passes over up to as many empty levels that are spread over fewer than ten atoms.", "run_times": ["r²SCAN and HSE06 on the channel's crystal (8 atoms): 8 s on 16 vCPUs (Intel Xeon).", "melt, quench and vibrations of the glass with PET-MAD, 6 runs (130 atoms): 2,866 to 3,003 s each on 4 vCPUs (AMD EPYC).", "r²SCAN relaxation of the glass in the DFT code, with no result: 2,467 s on 16 vCPUs (Intel Xeon).", "r²SCAN relaxation of the glass in the DFT code, 5 runs (130 atoms): 525 to 730 s each on 16 vCPUs (AMD EPYC, Intel Xeon).", "levels of the glass in the DFT code, once with HSE06 and twice with dielectric-dependent PBE0, 5 runs (130 atoms): 299 to 601 s each on 16 vCPUs (AMD EPYC, Intel Xeon).", "melt and quench of the insulator on the channel with PET-MAD, 10 runs (300 atoms): 768 to 2,213 s each on 16 vCPUs (AMD EPYC, Intel Xeon).", "r²SCAN relaxation of the stack in the DFT code, 10 runs (396 atoms): 282 to 508 s each on 16 vCPUs (AMD EPYC, Intel Xeon)."]}